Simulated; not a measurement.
{"formula": "AgTaO3", "space_group": "Cmcm", "property": "refractive index and optical absorption", "method": {"name": "r²SCAN by independent particles, moved to HSE06's gap, without excitons, local fields, phonons or spin–orbit coupling", "program": "dft", "known_error": "In our tests on 54 crystals with direct gaps over 1.2 eV, it missed the refractive index measured below the gap by 3% on average, while Abbe numbers were about a quarter too high, and absorption near the edge was often only half the measured."}, "notes": ["The onsets share the error of HSE06's gap. In our tests on 25 oxides of early transition metals to which it gave 2 to 4 eV, HSE06 missed the measured gap, mostly an edge of absorption, by 0.4 eV on average, and was usually too wide.", "Coordinates of k are in the reciprocal axes of the conventional cell.", "The remaining notes are on the crystal's structure and ground state.", "r²SCAN puts Cu's and Ag's filled d levels too high, so such a compound's gap is typically 0.8 to 1.5 eV too narrow, and can close."], "caution": "Some of these results are doubtful; see the notes after them.", "structure": {"cell": {"a": 7.813, "b": 7.874, "c": 7.878}, "sites": [["Ag", "4c", 0, 0.0039, 0.25], ["Ag", "4c", 0, 0.5056, 0.25], ["Ta", "8d", 0.25, 0.25, 0], ["O", "8e", 0.2136, 0, 0], ["O", "8f", 0, 0.2845, 0.0337], ["O", "8g", 0.216, 0.7445, 0.25]], "relaxed_in": "r²SCAN", "starting_structure": "a calculated one from the Open Quantum Materials Database"}, "values": {"refractive_index_at_long_wavelengths": 2.29, "electronic_permittivity": 5.26, "refractive_index_at_589_nm": 2.38, "refractive_index_at_589_nm_by_polarisation": {"along a": 2.38, "along b": 2.39, "along c": 2.38}, "birefringence_at_long_wavelengths": 0.007, "birefringence_at_589_nm": 0.01, "abbe_number": 18, "onset_of_direct_absorption_at_1_per_μm_eV": 3.35, "onset_above_band_gap_eV": 0.08, "onset_of_direct_absorption_at_10_per_μm_eV": 3.69, "direct_absorption_at_589_nm_per_μm": 0, "efficiency_of_an_ideal_solar_cell_0.5_μm_thick_by_direct_absorption_percent": 2.0}, "ground_state": {"method": "r²SCAN", "program": "dft", "energy_above_hull_meV_per_atom": 0, "magnetic_order": "none"}, "notes_on_the_results": {"notes": ["Every transition is moved up by 1.11 eV, which makes the least direct gap 3.27 eV, as in HSE06. That is also its band gap.", "The transition across r²SCAN's least direct gap, at the zone-boundary point k = (0, 1, 0), is weak: its Kane energy 2|p|²/m is 0.82 eV, as a mean over polarisations (0.00 along a, 2.5 along b and 0.00 along c). The first transition at that point whose mean Kane energy is 1 eV or more lies 0.15 eV higher.", "Some polarisation reaches 1 per μm at 3.28 eV, and at 3.46 eV all of them do, a spread of 0.18 eV. By axis, it is first reached at 3.42 eV along a, 3.28 eV along b and 3.46 eV along c.", "Up to 10 eV, the mean ε₂, smoothed, has a peak of 5.9 at 6.1 eV.", "Spin–orbit coupling, which is left out, narrows the least direct gap by 0.07 eV, and may move the onsets by as much."]}, "run_times": {"this_property": ["HSE06 single point with band energies (20 atoms, 32 k-points, bands at 3 k-points): 35 s on 16 vCPUs (AMD EPYC).", "r²SCAN single point with independent-particle optics, 2 runs (20 atoms, 72 k-points): 15 s (1 k-point for the optics, 48 empty bands) and 8.1 min (75 empty bands) on 4 vCPUs (AMD EPYC).", "Together these used 43 vCPU-minutes."]}}